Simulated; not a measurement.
{"formula": "Cs2SrCrI6", "space_group": "C2/m", "property": "effective masses", "method": {"name": "r²SCAN+U+rVV10 without spin–orbit coupling or phonons, as the bare bands' conductivity masses, averaged over each edge's carriers at 300 K", "program": "The DFT code and BoltzTraP2 26.3.1"}, "notes": ["A carrier's mass is the harmonic mean over directions.", "The distance to the next band is the least at one k-point, among the states within 0.1 eV of the edge.", "A density-of-states mass is that of one band with both spins which would hold as many carriers.", "Spin–orbit coupling on its heavy atoms can change the masses markedly.", "The moments are held in their order, which a real crystal may have lost at 300 K. Another order, even of nearly the same energy, can halve or double a heavy mass.", "Values are capped at 50 mₑ. A heavier mass is only rough, and the interpolation's noise can make it far too light.", "These masses can depend strongly on the U, and with the same U two codes differed by a quarter in one of our tests. Real carriers in such a crystal may hop as small polarons, which are left out.", "Coordinates of k are in the reciprocal axes of the conventional cell.", "The remaining notes are on the crystal's structure and ground state.", "In our tests on five chlorides and bromides, the gap in r²SCAN with a U was up to 1.5 eV too narrow.", "r²SCAN+U+rVV10 can choose the wrong magnetic order, or give one to a crystal that really has none.", "With a U, an order of the d orbitals can distort a crystal far more than it really does."], "caution": "Some of these results are doubtful; see the notes after them.", "structure": {"cell": {"a": 14.343, "b": 8.11, "c": 7.676, "beta": 97.41}, "sites": [["Cs", "4i", 0.3275, 0, 0.2676], ["Sr", "2a", 0, 0, 0], ["Cr", "2c", 0, 0, 0.5], ["I", "4i", 0.1834, 0, 0.8025], ["I", "8j", 0.0827, 0.2454, 0.3147]], "relaxed_in": "r²SCAN+U+rVV10 (U = 1 eV on Cr)", "starting_structure": "a calculated one from the Alexandria database"}, "values": {"electron_mass_mₑ": 3.1, "electron_masses_by_direction_mₑ": {"along b": 1.1, "at 18° from a": 16, "at 18° from the normal to the ab plane": "over 50"}, "electron_density_of_states_mass_mₑ": 4.5, "effective_density_of_conduction_states_at_300_K_per_cm3": 2.4e+20, "conduction_bottom_at": "near k = (0, 0.49, 0.5)", "distance_to_the_next_conduction_band_of_its_spin_eV": 2.45, "distance_to_the_conduction_bottom_of_the_other_spin_eV": 1.82, "hole_mass_mₑ": 4.0, "hole_masses_by_direction_mₑ": {"at 2° from a": 1.9, "along b": 8.1, "at 2° from the normal to the ab plane": 9.0}, "hole_density_of_states_mass_mₑ": 2.6, "effective_density_of_valence_states_at_300_K_per_cm3": 1e+20, "valence_top_at": "zone-boundary point k = (0, 0, 0.5)", "distance_to_the_next_valence_band_of_its_spin_eV": 0.81, "distance_to_the_valence_top_of_the_other_spin_eV": 0.93}, "ground_state": {"method": "r²SCAN+U+rVV10", "program": "dft", "energy_above_hull_meV_per_atom": 26, "magnetic_order": "ferromagnetic", "kind_of_order_is_decided_in_this_method": false}, "notes_on_the_results": {"notes": ["Electrons, whose edge lies at a point near k = (0, 0.49, 0.5): 1.12 mₑ along b, 16.5 at 18° from a and 170 at 18° from the normal to the ab plane, with a harmonic mean of 3.12. Their density-of-states mass, that of one band with both spins which would hold as many carriers as all their valleys do, is 4.45 mₑ. At the edge's own wavevector, the next band of its spin lies 2.88 eV higher. Among the states within 0.1 eV of the edge, that vertical distance falls to about 2.45 eV. The other spin's edge lies about 1.82 eV higher.", "The gap of these bands, 1.18 eV, is well under HSE06's, 2.48, but HSE06 can overstate the gaps of such compounds, so either may be the nearer.", "The remaining notes are on the crystal's structure and ground state.", "The crystal's relaxation moved far from the starting structure.", "The crystal's relaxation began in space group P-3m1 with 10 atoms in the primitive cell, and didn't keep that symmetry.", "The magnetic order is undecided, since the lowest states are too close to rank with confidence."], "on_the_method": {"known_error": "We have no test on magnets or on bands as narrow as its electrons' and holes', whose masses depend strongly on the functional and the U, and whose real carriers often hop as small polarons."}}, "run_times": {"this_property": ["r²SCAN+U+rVV10 single point with band energies, 5 runs (10 atoms, 96 k-points, spin-polarised): from 33 s (bands at 39 k-points) to 81 s (bands at 320 k-points) on 16 vCPUs, summing to 4.9 min.", "BoltzTraP2, band interpolation and Boltzmann transport (10 atoms, 2 bands, 528 irreducible k-points): 4 s on 4 vCPUs (Intel Xeon).", "Together these used 79 vCPU-minutes."]}}